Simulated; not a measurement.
{"formula": "Zr0.257Ce0.743O2", "space_group": "Fm-3m", "property": "random alloy", "of": {"alloy": "Zr1-xCexO2", "x": 0.743}, "method": {"name": "r²SCAN on a special quasirandom cell of 105 atoms, at 0 K and without the entropy of mixing; the gap is HSE06's without spin–orbit coupling, self-consistent on one k-point, plus what a dense mesh adds in the end members, and with degenerate band edges averaged", "program": "The DFT code, and icet 4.0 for the arrangement", "known_error": "In our three tests on gaps that end in an empty f level, HSE06 without spin–orbit coupling lay 0 to 1.1 eV above the measured optical gap."}, "notes": ["Those differ slightly, which adds to the error of any difference between the runs, and can by itself fail a check.", "The distances are means over each shared site's 8 nearest atoms.", "The formation energy is relative to fcc Ce, ω-Zr (lower in r²SCAN than its usual form) and O₂ molecules.", "Our list of phases has no other structure of this formula, so none was compared.", "Coordinates of k are in the reciprocal axes of the conventional cell."], "structure": {"cell": {"a": 5.368}, "sites": [[{"Zr": 0.257, "Ce": 0.743}, "4a", 0, 0, 0], ["O", "8c", 0.25, 0.25, 0.25]], "relaxed_in": "r²SCAN", "starting_structure": "one between the relaxed ZrO2 and CeO2, both begun in the structure of ZrO2, which is a measured one from the Crystallography Open Database"}, "values": {"band_gap_eV": 3.53, "band_gap_with_spin_orbit_eV": 3.43, "gap_type": null, "bowing_at_this_x_eV": null, "end_members_gaps_in_this_structure_eV": {"ZrO2": 4.98, "CeO2": 3.52}, "mixing_energy_meV_per_atom": 24.8, "interaction_parameter_eV_per_shared_site": 0.389, "formation_energy_eV_per_atom": -3.685, "density_g_per_cm3": 6.85, "volume_Å3_per_atom": 12.89, "volume_above_vegards_law_percent": 1.1, "mean_nearest_neighbour_distances_Å": {"Zr–O": 2.27, "Ce–O": 2.35}}, "ground_state": {"method": "r²SCAN", "program": "dft", "energy_above_hull_meV_per_atom": 39}, "notes_on_the_results": {"notes": ["The valence top has only 22% of its weight near k = (0.53, 0.53, 0) and the conduction bottom has only 49% of its weight at L, unlike an end member's, so the gap counts as neither direct nor indirect. It may be narrower in a larger cell.", "The gap with spin–orbit coupling is HSE06's, less the 0.10 eV that the coupling takes from r²SCAN's gap in this cell.", "The bowing has no value, since a band edge is unlike the end members'. Taken as they stand, the gaps would give 3.77 eV.", "That figure is of the gap from near k = (0.53, 0.53, 0) to L, which is 6.36 eV in ZrO2 and 3.52 in CeO2.", "By a learned potential, ZrO2 would distort in this structure and gain 6 meV per atom. Its energy and volume leave that out, while the alloy's cell was free to distort, so the mixing energy may be too low, and the departure from Vegard's law may be the distortion's.", "Among measured and predicted phases the hull is of CeO2 (Fm-3m) and ZrO2 (P2_1/c), and lies 14 meV per atom below the end members in this structure, from which the mixing energy is taken.", "The structure is the supercell's average, in ZrO2's symmetry, and the atoms lie up to 0.44 Å from its sites. A learned potential took the relaxation's first steps, and DFT finished it."]}, "run_times": {"this_property": ["r²SCAN single point, 3 runs (3 atoms): from 3 s (7×7×7 k-mesh, spin-polarised) to 5 s (280 k-points) on 4 vCPUs, summing to 12 s.", "r²SCAN relaxation (3 atoms, 7×7×7 k-mesh, 5 steps): 4 s on 4 vCPUs (Intel Xeon).", "r²SCAN single point with band energies, 3 runs (3 atoms): from 3 s (7×7×7 k-mesh, bands at 5 k-points) to 4 s (35 k-points, bands at 7 k-points) on 4 vCPUs, summing to 11 s.", "The learned potential PET-MAD, first guess at the structure, which DFT may not use (3 atoms): 9 s on 4 vCPUs (Intel Xeon).", "r²SCAN single point, 3 runs (3 atoms): from 4 s (6×6×6 k-mesh, spin-polarised) to 6 s (280 k-points) on 4 vCPUs (AMD EPYC), summing to 14 s.", "r²SCAN relaxation (3 atoms, 6×6×6 k-mesh, 4 steps): 6 s on 4 vCPUs (AMD EPYC).", "r²SCAN relaxation (105 atoms, 2×2×2 k-mesh, 6 steps): 10 min on 16 vCPUs (AMD EPYC).", "r²SCAN single point with band energies, 3 runs (3 atoms): from 2 s (6×6×6 k-mesh, bands at 69 k-points) to 3 s (35 k-points, bands at 7 k-points) on 4 vCPUs (AMD EPYC), summing to 7 s.", "r²SCAN single point with band energies (105 atoms, 1 k-point, bands at 47 k-points): 18 min on 16 vCPUs (AMD EPYC).", "The learned potential PET-MAD, relaxations of the shaken end members, with the choice of their supercell (105 atoms): 72 s on 4 vCPUs (Intel Xeon).", "HSE06 single point with band energies, 2 runs (3 atoms, bands at 7 k-points): 5 s (35 k-points) and 6 s (6×6×6 k-mesh) on 16 vCPUs (AMD EPYC).", "HSE06 single point with band energies, 2 runs (3 atoms, bands at 7 k-points): 17 s (35 k-points) and 23 s (6×6×6 k-mesh) on 16 vCPUs (AMD EPYC).", "icet and the learned potential PET-MAD, search for a special quasirandom structure, and its relaxation to start DFT from (105 atoms): 91 s on 4 vCPUs (Intel Xeon).", "r²SCAN+SOC single point with band energies (3 atoms, 35 k-points, bands at 7 k-points): 5 s on 4 vCPUs (AMD EPYC).", "r²SCAN+SOC single point with band energies (3 atoms, 35 k-points, bands at 7 k-points): 11 s on 4 vCPUs (AMD EPYC).", "r²SCAN+SOC single point with band energies (105 atoms, 1 k-point, bands at 2 k-points): 31 min on 16 vCPUs (AMD EPYC).", "HSE06 single point with unfolded bands (105 atoms, 1 k-point, bands at 7 k-points): 48 min on 16 vCPUs (AMD EPYC).", "Together these used 29 vCPU-hours.", "Its runs, timed or not, include those on its pure end members."]}}